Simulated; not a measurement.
{"formula": "Na2Sr3NpO6", "space_group": "C2/m", "property": "Mössbauer parameters", "of": {"nucleus": "237Np"}, "method": {"name": "r²SCAN", "program": "dft", "known_error": "In our tests its isomer shifts missed 6 measured ones by 6 mm/s on average, of a range of 92."}, "notes": ["The parameters are for atoms at rest. They are calculated with harder PAW data than usual. Velocities are for the γ ray of 59.54 keV. They are calculated without the U, on the structure and in the magnetic order that r²SCAN+U gave. The coupling is eQVzz, for the ground level's tabulated quadrupole moment Q of +3886 mb (Stone, IAEA, INDC(NDS)-0833, 2021).", "The isomer shift is against NpAl₂, from the density at the nucleus by a straight line that is fitted to the measured shifts of 6 sites. So few sites, of which only one is in a metal, make the known error itself unsure. The one of Np(VI) was missed by 16 mm/s when it was left out of the fit. We haven't compared this nucleus's calculated couplings with measured ones.", "Spin–orbit coupling is left out, which can move the gradients at and beside Np. In our tests it moved some heavy elements' by next to nothing, and Bi's in Bi₂Se₃ by over half.", "The gradients are those of the magnetic state, whose order, uneven filling of the orbitals or slight distortion can give a site a gradient or an asymmetry that the structure's symmetry forbids.", "The remaining notes are on the crystal's structure and ground state.", "The ground state's moments on neptunium are the spins alone, without the orbital moments that spin–orbit coupling brings. The real moments on neptunium, and their order, may be quite different, or they may vanish.", "With spin–orbit coupling a gap in r²SCAN+U is usually too narrow, so it needn't be nearer the real one than the gap without.", "r²SCAN+U can choose the wrong magnetic order, or give one to a crystal that really has none."], "caution": "The crystal's structure or ground state is in some doubt; see the notes after the results.", "values": {"sites": {"Np": {"isomer_shift_mm_per_s": -8, "quadrupole_coupling_mm_per_s": null}}}, "structure": {"cell": {"a": 6.149, "b": 10.621, "c": 6.074, "beta": 109.38}, "sites": [["Na", "4g", 0, 0.1656, 0], ["Sr", "2c", 0, 0, 0.5], ["Sr", "4h", 0, 0.3254, 0.5], ["Np", "2b", 0, 0.5, 0], ["O", "4i", 0.2823, 0, 0.2402], ["O", "8j", 0.2311, 0.3489, 0.2396]], "relaxed_in": "r²SCAN+U (U = 1 eV on Np)", "starting_structure": "a calculated one from the Alexandria database"}, "ground_state": {"method": "r²SCAN+U", "program": "dft", "energy_above_hull_meV_per_atom": 21, "magnetic_order": "ferromagnetic", "kind_of_order_is_decided_in_this_method": false}, "notes_on_the_results": {"notes": ["At Np the calculation gives a quadrupole coupling eQVzz of −17.23 mm/s, from Vzz = −8.80 at 43° to its shortest bond (to O) and η = 0.17, with Vzz in 10²¹ V/m².", "No quadrupole coupling is given as a value, since the f shell may be partly filled, and this calculation can't be relied on for which of its orbitals are filled.", "No hyperfine field is given, since at Np it usually comes mostly from the 5f electrons' orbital moment, which needs spin–orbit coupling.", "The remaining notes are on the crystal's structure and ground state.", "The magnetic order is undecided, since the lowest states are too close to rank with confidence.", "The gap depends on the order: in r²SCAN+U and on the same k-points, another state, with opposed spins and no net moment, has a gap that is 0.07 eV wider.", "The electrons with a U may settle in several states, and this is the lowest that a search found in this cell."]}, "run_times": {"this_property": ["r²SCAN single point (12 atoms, 60 k-points, spin-polarised): 34 s on 4 vCPUs (Intel Xeon).", "r²SCAN single point (12 atoms, 6×6×6 k-mesh, spin-polarised): 33 s on 16 vCPUs (Intel Xeon).", "r²SCAN single point with electric field gradients (12 atoms, 6×6×6 k-mesh, spin-polarised, 800 eV cutoff): 59 s on 16 vCPUs (Intel Xeon).", "Together these used 27 vCPU-minutes."]}}